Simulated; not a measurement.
{"formula": "Sr3PdIn3Ge2", "space_group": "P-62m", "property": "optical response and colour of a metal", "method": {"name": "r²SCAN", "program": "dft", "known_error": "In our tests on 21 metals, its reflectance near 633 nm missed the measured one by 4 percentage points in the median, but by 19 to 28 in copper, TiN and AuAl₂, and in an earlier test by 38 in VN."}, "notes": ["The spectrum is that of independent particles, without local fields or spin–orbit coupling. The free electrons' damping isn't calculated, but taken as 0.1 eV. The transitions between bands are smeared by 0.1 eV, and their lifetimes, which would smooth peaks and dips, are left out.", "A reflectance is a flat surface's at normal incidence, and the colour is that of its mirror reflection in daylight. They and ε are means over polarisations. The film is free-standing and has that mean ε, and the sunlight is AM1.5G. The sphere is far smaller than the wavelength, and a value for a range is a mean over photon energy. The dip is the lowest clear local minimum from 390 to 750 nm, and its place is only rough.", "The lowest plasmon is taken as the first energy at which ε₁ rises through zero with an ε₂ under 2, or under 5 if that zero is sharp. The strongest peak of energy loss can lie far higher. Over 8 eV ε₁ often grazes zero, so the plasmon can be many eV wide, and another zero could have counted. Its energy hasn't been tested against measurement."], "values": {"unscreened_plasma_energy_of_free_electrons_eV": 3.07, "least_unscreened_plasma_energy_over_polarisations_eV": 2.83, "polarisation_of_plasmon_and_onset": "across c", "lowest_plasmon_eV": 12.09, "interband_onset_eV": null, "reflectance_percent": {"450 nm": 46, "550 nm": 57, "633 nm": 60, "650 nm": 59}, "permittivity_at_633_nm": {"ε1": -2.9, "ε2": 26}, "dip_in_reflectance": {"wavelength_nm": 450, "reflectance_percent": 46}, "interband_ε2": {"0.5 eV": 25, "0.75 eV": 18, "1 eV": 21, "1.25 eV": 27, "1.5 eV": 28, "2 eV": 25, "3 eV": 12, "5 eV": 4.8}, "plasmonic_quality_−ε1/ε2_at_633_nm": 0.11, "colour_CIELAB": {"L*": 80, "a*": 0, "b*": 10, "C*": 10}, "sunlight_absorbed_by_an_opaque_piece_percent": 46, "daylight_through_a_10_nm_film_percent": 23, "width_of_hyperbolic_range_eV": 0.0, "absorption_of_a_small_sphere_in_water_um2_per_um3": {"400 to 700 nm": 17, "700 to 1350 nm": 4.6}, "mean_interband_ε2_from_800_to_2500_nm": 23}, "structure": {"cell": {"a": 7.551, "c": 4.66}, "sites": [["Sr", "3f", 0.4171, 0, 0], ["Pd", "1a", 0, 0, 0], ["In", "3g", 0.7619, 0, 0.5], ["Ge", "2d", "1/3", "2/3", 0.5]], "relaxed_in": "r²SCAN", "starting_structure": "a calculated one from the Alexandria database"}, "ground_state": {"method": "r²SCAN", "program": "dft", "energy_above_hull_meV_per_atom": 33, "magnetic_order": "none"}, "notes_on_the_results": {"notes": ["The free electrons' plasma energy is 3.07 eV (3.2 across c and 2.8 along c). The plasmon is given for light polarised across c, where the crystal conducts best. That polarisation's ε₁ first rises through zero at 0.53 eV, but with an ε₂ of 22 that is too damped to count as a plasmon. The lowest zero that is sharp, or has little loss, is the plasmon at 12.09 eV.", "Up to 8 eV, the mean ε₂ of the transitions between bands has a local peak of 30 at 1.4 eV. For light polarised across c, the ε₂ of the transitions between bands is already over 1 at 0.3 eV, the lowest energy that is looked at, so no onset is given. A clear window, in which it stays under 1 just above the plasmon, is looked for only where the plasmon lies under 5 eV.", "At 633 nm, depending on the polarisation, it reflects 62% across c and 56% along c, a contrast of 5 points by the unrounded values.", "The absorption of a small sphere of it in water has no strong, clear peak between 0.5 and 5 eV, but rises to 120 μm² per μm³ by 5 eV. The sphere's plasmon needs ε₁ near −3.5 and a small ε₂.", "From 2.59 eV to 4.66 eV, ε₁ is negative for one polarisation and positive for another, and that is the widest of several such stretches. But to count as hyperbolic it has to be larger in size than ε₂ in both, and no such range is 0.05 eV wide. Within that stretch it comes nearest at 3.69 eV, where ε is −5.3 + 8.0i across c and 4.2 + 6.2i along c."]}, "run_times": {"this_property": ["r²SCAN single point with independent-particle optics (9 atoms, 360 k-points, 143 bands, k·p interpolation between the k-points): 1.8 min on 4 vCPUs (AMD EPYC)."]}}